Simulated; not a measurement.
{"material": "Pnnm CrB₄(001) on P4₂/n Nb₃Si(110)", "family": "joints between two conductors", "design": {"substrate": "Nb3Si", "film": "CrB4", "fit": 1}, "method": "One abrupt interface between two stoichiometric slabs in vacuum, at 0 K, with the film strained to the substrate. Indices are on the axes of each space group's standard setting. Each crystal was relaxed beforehand in r²SCAN+rVV10 in VASP. The learned potential PET-MAD ranked its faces and endings, and with D3 chose the arrangement, and but for magnetic metals and some other magnets set the film's thinning and inner displacements and each slab's far face, which DFT holds as they are. r²SCAN+rVV10 in our DFT code (PAW, 480 eV, dipole correction) relaxed up to 6 Å on each side of the interface, and the same atoms of each slab alone, for up to three pairs of endings. The values are those of the pair with the highest work of separation less the cost of its two cuts, which is the potential's less what the bare slabs gain in DFT.", "check_against_measurements": {"summary": "The works were compared with published values for 30 pairs. The 6 pairs of solid elements, whose values rest on estimated surface energies, were 0.27 J/m² off (root mean square), but the 24 of a metal on a carbide, nitride or boride, mostly measured as liquid drops and then raised by 28% (the median by which the solid metals' calculated surface energies exceed their liquids' measured surface tensions), were 1.3 J/m² too high on average, and their differences hardly beat predicting none (1.15 against 1.26 J/m²). The work functions of 41 faces, nearly all of elements, were 0.31 eV off, and 0.11 eV too low on average. Works between other compounds, and the distance, are unchecked. About a fifth of the library was added after this comparison: most of its magnets, ordered alloys and semimetals, every crystal of over 24 atoms, and those with Pr, Nd or a noble gas.", "properties": {"work of separation": {"bar": "missed, with an error in a change of 1.18 J/m², against a bar of 0.45 and 1.44 for predicting no change", "least_change_taken_as_resolved": "1.45 J/m²"}, "contact potential": {"bar": "missed, with an error in a change of 0.41 eV, against a bar of 0.30 and 0.82 for predicting no change", "least_change_taken_as_resolved": "0.45 eV"}}}, "warnings": ["Only those faces of Nb₃Si that have small cells were tried, so it may have one of lower energy.", "Nothing tests how far the two crystals would react in time, or whether this interface could be grown. Other faces, endings or oxygen contents can give very different values."], "substrate": {"formula": "Nb3Si", "space_group": "P4_2/n", "lattice_lengths_A": [10.206, 10.206, 5.192], "face": "(110)", "cells_in_the_ending": 1, "outer_planes_before_relaxing": "Nb₆, Nb₂ at 0.3 Å, Nb₂ at 1.5 Å, Si₂ at 2.1 Å", "on_the_relaxed_bare_face": "each element's outermost atom lies at a depth of 0.0 Å for Nb and 2.1 Å for Si", "bare_work_function_eV": 4.45}, "film": {"formula": "CrB4", "space_group": "Pnnm", "lattice_lengths_A": [4.706, 5.452, 2.845], "face": "(001)", "cells_in_the_ending": 1, "outer_planes_before_relaxing": "CrB₄, CrB₄ at 1.4 Å, CrB₄ at 2.8 Å", "on_the_relaxed_bare_face": "each element's outermost atom lies at a depth of 0.0 Å for B and 0.1 Å for Cr", "note": "The lattice lengths are the unstrained crystal's, and the bare levels the strained film's.", "bare_work_function_eV": 5.04}, "fit": "3 cells of CrB₄(001) on 1 of Nb₃Si(110), with [010] along [001], in 74.9 Å² and 169 atoms; the film is strained by +2.2% and −4.8% in the plane and +1.6% along its normal", "values": {"work_of_separation_J_per_m2": 5.1, "shortest_distance_across_A": 2.25, "contact_potential_eV": 0.59}, "standard_errors": {}, "definitions": {"work_of_separation_J_per_m2": "The energy to part the interface into two relaxed slabs, with the film still strained.", "shortest_distance_across_A": "The shortest distance between an atom of the substrate and one of the film.", "contact_potential_eV": "The film's work function less the substrate's, on the bare faces that join."}, "search": ["the learned potential PET-MAD, with D3's dispersion, relaxed 30 placings of 3 pairs of endings, and has a work of separation of 5.32 J/m² for this one", "Nb₃Si ends, before relaxing and in one cell of its face, in Nb₆, Nb₂ at 0.3 Å, Nb₂ at 1.5 Å, Si₂ at 2.1 Å", "CrB₄ ends, before relaxing and in one cell of its face, in CrB₄, CrB₄ at 1.4 Å, CrB₄ at 2.8 Å"], "other_endings": ["in the same DFT with Nb₃Si ending in Nb₄, Nb₂Si₂ at 0.5 Å, Si₂ at 1.0 Å, Nb₂ at 1.6 Å, which ranks 0.55 J/m² behind: contact potential +1.30 eV and work of separation 4.38 J/m², with a bare work function of 3.74 eV for Nb₃Si and B–Nb nearest across (its joined cell's furthest atom, of B, moved 0.90 Å)", "in the same DFT with Nb₃Si ending in Nb₂, Si₂ at 0.6 Å, Nb₂Si₂ at 1.1 Å, Nb₄ at 1.5 Å, which ranks 0.85 J/m² behind: contact potential +0.95 eV and work of separation 4.27 J/m², with a bare work function of 4.09 eV for Nb₃Si and B–Si nearest across (its joined cell's furthest atom, of B, moved 0.76 Å)"], "bonding": "shortest distance across 2.25 Å (B–Nb, the film's atom first); contacts within 1.17 times their covalent radii and 0.7 Å of both atoms' shortest: B–Nb 37.4 per nm² at 2.25–2.84 Å, Cr–Nb 6.7 per nm² at 2.40–3.07 Å", "structure": {"cell_A": [[5.192, 0.0, 0.0], [0.0, 14.434, 0.0], [0.0, 0.0, 36.0]], "symbols": "Nb Nb Si Si Si Si Nb Nb Nb Nb Nb Nb Nb Nb Nb Nb Nb Nb Si Si Si Si Nb Nb Nb Nb Nb Nb Nb Nb Nb Nb Nb Nb Si Si Si Si Nb Nb Nb Nb Nb Nb Nb Nb Nb Nb Nb Nb Si Si Si Si Nb Nb Nb Nb Nb Nb Nb Nb Nb Nb Cr B B B B Cr B B B B Cr B B B B Cr B B B B Cr B B B B Cr B B B B Cr B B B B Cr B B B B Cr B B B B Cr B B B B Cr B B B B Cr B B B B Cr B B B B Cr B B B B Cr B B B B Cr B B B B Cr B B B B Cr B B B B Cr B B B B Cr B B B B Cr B B B B", "substrate_atoms": 64, "positions_from_the_learned_potential_A": [[5.0, 3.41, 6.55], [2.79, 10.63, 6.55], [3.64, 1.24, 6.57], [4.15, 8.45, 6.56], [1.37, 5.52, 7.02], [1.23, 12.74, 7.01], [1.09, 0.95, 7.25], [1.51, 8.17, 7.25], [4.0, 6.04, 7.44], [3.79, 13.26, 7.44], [2.59, 3.42, 7.85], [0.01, 10.64, 7.85], [0.14, 3.82, 9.18], [2.45, 11.04, 9.18], [4.04, 1.19, 9.23], [3.75, 8.41, 9.23], [1.43, 6.34, 9.55], [1.17, 13.56, 9.54], [1.48, 1.69, 9.69], [1.11, 8.91, 9.69], [4.05, 5.96, 10.06], [3.74, 13.18, 10.06], [2.79, 3.7, 10.74], [5.0, 10.92, 10.74], [2.67, 0.69, 11.83], [5.12, 7.91, 11.83], [0.17, 2.3, 11.91], [2.42, 9.51, 11.91], [2.42, 12.14, 12.09], [0.17, 4.92, 12.09], [5.12, 13.74, 12.17], [2.67, 6.52, 12.17], [5.02, 10.74, 13.31], [2.77, 3.52, 13.31], [3.74, 8.5, 13.92], [4.05, 1.28, 13.92], [1.14, 12.75, 14.33], [1.45, 5.53, 14.33], [1.18, 8.13, 14.42], [1.4, 0.95, 14.56], [3.78, 13.28, 14.67], [4.01, 6.06, 14.58], [2.52, 10.65, 14.92], [0.06, 3.45, 15.02], [0.05, 10.93, 16.26], [2.56, 3.69, 16.22], [3.97, 8.27, 16.54], [3.8, 1.17, 16.63], [1.37, 13.47, 16.82], [1.35, 6.25, 16.69], [1.43, 8.82, 16.85], [1.17, 1.71, 17.12], [3.94, 13.1, 17.27], [4.04, 5.65, 17.09], [2.76, 10.72, 17.95], [5.02, 3.62, 18.64], [2.56, 7.91, 19.15], [0.05, 0.44, 19.17], [0.12, 9.45, 18.98], [2.68, 2.34, 19.29], [2.23, 5.09, 18.87], [0.11, 12.07, 19.23], [4.97, 6.73, 19.26], [2.69, 12.75, 19.59], [2.97, 9.79, 29.38], [1.01, 13.96, 29.38], [4.93, 10.44, 29.38], [4.63, 13.57, 29.45], [1.31, 10.83, 29.44], [0.37, 12.2, 28.1], [2.29, 11.47, 28.17], [3.65, 12.93, 28.18], [3.91, 11.08, 28.12], [2.03, 13.32, 28.12], [2.97, 9.8, 26.68], [1.05, 13.84, 26.69], [4.89, 10.56, 26.69], [4.61, 13.46, 26.69], [1.33, 10.95, 26.69], [0.37, 12.2, 25.27], [2.29, 11.44, 25.27], [3.64, 12.96, 25.27], [3.93, 11.05, 25.27], [2.01, 13.35, 25.27], [2.97, 9.79, 23.82], [1.05, 13.82, 23.83], [4.89, 10.55, 23.83], [4.6, 13.46, 23.82], [1.34, 10.94, 23.81], [0.36, 12.18, 22.36], [2.29, 11.43, 22.33], [3.65, 13.01, 22.34], [3.92, 11.02, 22.38], [2.0, 13.36, 22.36], [2.99, 9.83, 20.9], [1.03, 13.83, 20.99], [4.92, 10.44, 21.08], [4.56, 13.46, 20.93], [1.32, 10.9, 20.87], [2.97, 0.17, 29.38], [1.01, 4.34, 29.38], [4.93, 0.81, 29.38], [4.63, 3.95, 29.45], [1.31, 1.21, 29.44], [0.37, 2.58, 28.1], [2.29, 1.85, 28.17], [3.65, 3.31, 28.18], [3.91, 1.46, 28.12], [2.03, 3.7, 28.12], [2.97, 0.17, 26.68], [1.05, 4.22, 26.69], [4.89, 0.93, 26.69], [4.61, 3.84, 26.69], [1.33, 1.32, 26.69], [0.37, 2.58, 25.27], [2.29, 1.81, 25.27], [3.64, 3.34, 25.27], [3.93, 1.43, 25.27], [2.01, 3.72, 25.27], [2.96, 0.16, 23.81], [1.06, 4.24, 23.85], [4.87, 0.93, 23.82], [4.62, 3.89, 23.89], [1.31, 1.3, 23.86], [0.36, 2.62, 22.58], [2.2, 1.82, 22.41], [3.67, 3.39, 22.49], [3.89, 1.51, 22.42], [2.03, 3.7, 22.4], [2.91, 0.36, 21.01], [1.1, 4.21, 20.95], [4.67, 1.83, 20.83], [4.66, 3.66, 20.99], [1.13, 1.31, 21.04], [2.97, 4.98, 29.38], [1.01, 9.15, 29.38], [4.93, 5.63, 29.38], [4.63, 8.76, 29.45], [1.31, 6.02, 29.44], [0.37, 7.39, 28.1], [2.29, 6.66, 28.17], [3.65, 8.12, 28.18], [3.91, 6.27, 28.12], [2.03, 8.51, 28.12], [2.97, 4.99, 26.68], [1.05, 9.03, 26.69], [4.89, 5.75, 26.69], [4.61, 8.65, 26.69], [1.33, 6.13, 26.69], [0.37, 7.39, 25.27], [2.29, 6.63, 25.27], [3.64, 8.15, 25.27], [3.93, 6.24, 25.27], [2.01, 8.54, 25.27], [2.97, 5.0, 23.87], [1.06, 9.02, 23.82], [4.9, 5.76, 23.87], [4.61, 8.64, 23.82], [1.35, 6.14, 23.83], [0.38, 7.36, 22.41], [2.32, 6.61, 22.35], [3.66, 8.14, 22.36], [3.95, 6.21, 22.43], [2.04, 8.53, 22.36], [3.1, 4.93, 21.07], [1.07, 8.99, 21.02], [5.0, 5.51, 21.18], [4.59, 8.55, 20.93], [1.37, 6.05, 20.9]], "relaxed_positions_A": [[5.0, 3.41, 6.55], [2.79, 10.63, 6.55], [3.64, 1.24, 6.57], [4.15, 8.45, 6.56], [1.37, 5.52, 7.02], [1.23, 12.74, 7.01], [1.09, 0.95, 7.25], [1.51, 8.17, 7.25], [4.0, 6.04, 7.44], [3.79, 13.26, 7.44], [2.59, 3.42, 7.85], [0.01, 10.64, 7.85], [0.14, 3.82, 9.18], [2.45, 11.04, 9.18], [4.04, 1.19, 9.23], [3.75, 8.41, 9.23], [1.43, 6.34, 9.55], [1.17, 13.56, 9.54], [1.48, 1.69, 9.69], [1.11, 8.91, 9.69], [4.05, 5.96, 10.06], [3.74, 13.18, 10.06], [2.79, 3.7, 10.74], [5.0, 10.92, 10.74], [2.67, 0.69, 11.83], [5.12, 7.91, 11.83], [0.17, 2.3, 11.91], [2.42, 9.51, 11.91], [2.42, 12.14, 12.09], [0.17, 4.92, 12.09], [5.12, 13.74, 12.17], [2.67, 6.52, 12.17], [5.02, 10.74, 13.31], [2.77, 3.52, 13.31], [3.74, 8.5, 13.92], [4.05, 1.28, 13.92], [1.14, 12.75, 14.33], [1.45, 5.53, 14.33], [1.18, 8.13, 14.43], [1.42, 0.96, 14.53], [3.78, 13.28, 14.67], [4.0, 6.05, 14.63], [2.54, 10.66, 14.92], [0.05, 3.47, 15.02], [0.1, 10.96, 16.26], [2.56, 3.73, 16.23], [4.02, 8.34, 16.53], [3.76, 1.19, 16.6], [1.41, 13.5, 16.81], [1.27, 6.28, 16.72], [1.49, 8.86, 16.84], [1.11, 1.76, 17.05], [3.99, 13.1, 17.27], [3.93, 5.76, 17.23], [2.81, 10.73, 17.96], [4.94, 3.6, 18.71], [2.64, 7.82, 19.09], [0.1, 0.43, 19.16], [0.17, 9.45, 18.99], [2.69, 2.09, 19.18], [2.16, 4.95, 18.92], [0.13, 12.1, 19.23], [5.08, 6.79, 19.35], [2.72, 12.83, 19.54], [2.95, 9.72, 29.39], [0.99, 13.89, 29.4], [4.91, 10.36, 29.39], [4.61, 13.5, 29.47], [1.29, 10.76, 29.46], [0.35, 12.13, 28.12], [2.27, 11.4, 28.19], [3.63, 12.86, 28.19], [3.89, 11.01, 28.14], [2.01, 13.25, 28.14], [2.95, 9.72, 26.7], [1.03, 13.77, 26.71], [4.87, 10.49, 26.71], [4.59, 13.39, 26.71], [1.31, 10.87, 26.71], [0.35, 12.13, 25.28], [2.27, 11.36, 25.28], [3.62, 12.89, 25.28], [3.91, 10.98, 25.28], [1.99, 13.28, 25.28], [2.94, 9.73, 23.83], [1.02, 13.76, 23.85], [4.86, 10.48, 23.83], [4.58, 13.4, 23.85], [1.31, 10.85, 23.82], [0.34, 12.13, 22.36], [2.25, 11.36, 22.34], [3.63, 12.94, 22.38], [3.89, 11.0, 22.38], [1.98, 13.26, 22.39], [2.93, 9.77, 20.87], [1.01, 13.73, 21.0], [4.86, 10.47, 21.04], [4.54, 13.44, 20.97], [1.31, 10.89, 20.86], [2.95, 0.1, 29.39], [0.99, 4.27, 29.4], [4.91, 0.74, 29.39], [4.61, 3.87, 29.47], [1.29, 1.14, 29.46], [0.35, 2.5, 28.12], [2.27, 1.78, 28.19], [3.63, 3.23, 28.19], [3.89, 1.38, 28.14], [2.01, 3.62, 28.14], [2.95, 0.1, 26.7], [1.03, 4.15, 26.71], [4.87, 0.86, 26.71], [4.59, 3.77, 26.71], [1.31, 1.25, 26.71], [0.35, 2.51, 25.28], [2.27, 1.74, 25.28], [3.62, 3.27, 25.28], [3.91, 1.36, 25.28], [1.99, 3.65, 25.28], [2.94, 0.08, 23.86], [1.04, 4.17, 23.87], [4.85, 0.84, 23.84], [4.6, 3.82, 23.91], [1.3, 1.2, 23.88], [0.34, 2.52, 22.62], [2.2, 1.77, 22.44], [3.63, 3.29, 22.52], [3.87, 1.43, 22.46], [2.0, 3.6, 22.44], [2.87, 0.28, 21.06], [1.09, 4.1, 21.01], [4.64, 1.77, 20.86], [4.65, 3.61, 21.06], [1.11, 1.26, 21.06], [2.95, 4.91, 29.39], [0.99, 9.08, 29.4], [4.91, 5.55, 29.39], [4.61, 8.69, 29.47], [1.29, 5.95, 29.46], [0.35, 7.32, 28.12], [2.27, 6.59, 28.19], [3.63, 8.05, 28.19], [3.89, 6.2, 28.14], [2.01, 8.44, 28.14], [2.95, 4.91, 26.7], [1.03, 8.96, 26.71], [4.87, 5.67, 26.71], [4.59, 8.58, 26.71], [1.31, 6.06, 26.71], [0.35, 7.32, 25.28], [2.27, 6.55, 25.28], [3.62, 8.08, 25.28], [3.91, 6.17, 25.28], [1.99, 8.46, 25.28], [2.96, 4.93, 23.9], [1.04, 8.95, 23.82], [4.88, 5.67, 23.87], [4.59, 8.59, 23.82], [1.33, 6.05, 23.85], [0.37, 7.3, 22.43], [2.31, 6.53, 22.39], [3.65, 8.06, 22.38], [3.94, 6.15, 22.43], [2.02, 8.43, 22.37], [3.07, 4.84, 21.13], [1.1, 8.68, 20.93], [5.0, 5.37, 21.13], [4.57, 8.53, 20.96], [1.37, 5.95, 20.96]], "largest_force_eV_per_A": 0.061}, "run_times": ["structure search with the learned potential PET-MAD and D3 (169 atoms): 493 s on 16 vCPUs (AMD EPYC).", "r²SCAN+rVV10 relaxation of a slab in our DFT code, 7 runs (64 to 169 atoms): 102 to 1,495 s each on 16 vCPUs (AMD EPYC, Intel Xeon).", "r²SCAN+rVV10 single point of a slab in our DFT code, 7 runs (64 to 169 atoms): 39 to 192 s each on 16 vCPUs (AMD EPYC, Intel Xeon)."]}